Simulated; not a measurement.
{"formula": "MgZr2Nb", "space_group": "C2/m", "property": "optical response and colour of a metal", "method": {"name": "r²SCAN", "program": "dft", "known_error": "In our tests on 21 metals, its reflectance near 633 nm missed the measured one by 4 percentage points in the median, but by 19 to 28 in copper, TiN and AuAl₂, and in an earlier test by 38 in VN."}, "notes": ["The spectrum is that of independent particles, without local fields or spin–orbit coupling. The free electrons' damping isn't calculated, but taken as 0.1 eV. The transitions between bands are smeared by 0.1 eV, and their lifetimes, which would smooth peaks and dips, are left out.", "A reflectance is a flat surface's at normal incidence, and the colour is that of its mirror reflection in daylight. They and ε are means over polarisations. The film is free-standing and has that mean ε, and the sunlight is AM1.5G. The sphere is far smaller than the wavelength, and a value for a range is a mean over photon energy.", "The lowest plasmon is taken as the first energy at which ε₁ rises through zero with an ε₂ under 2, or under 5 if that zero is sharp. The strongest peak of energy loss can lie far higher. Over 8 eV ε₁ often grazes zero, so the plasmon can be many eV wide, and another zero could have counted. Its energy hasn't been tested against measurement."], "values": {"unscreened_plasma_energy_of_free_electrons_eV": 4.33, "least_unscreened_plasma_energy_over_polarisations_eV": 3.69, "polarisation_of_plasmon_and_onset": "in the direction in which the crystal conducts best", "lowest_plasmon_eV": 16.76, "interband_onset_eV": null, "reflectance_percent": {"450 nm": 57, "550 nm": 63, "633 nm": 64, "650 nm": 63}, "permittivity_at_633_nm": {"ε1": -7.2, "ε2": 25}, "interband_ε2": {"0.5 eV": 93, "0.75 eV": 72, "1 eV": 49, "1.25 eV": 34, "1.5 eV": 29, "2 eV": 25, "3 eV": 13, "5 eV": 9.8}, "plasmonic_quality_−ε1/ε2_at_633_nm": 0.28, "colour_CIELAB": {"L*": 84, "a*": -1, "b*": 6, "C*": 6}, "sunlight_absorbed_by_an_opaque_piece_percent": 35, "daylight_through_a_10_nm_film_percent": 20, "width_of_hyperbolic_range_eV": 0.0, "absorption_of_a_small_sphere_in_water_um2_per_um3": {"400 to 700 nm": 15, "700 to 1350 nm": 4.0}, "mean_interband_ε2_from_800_to_2500_nm": 53}, "structure": {"cell": {"a": 4.761, "b": 3.744, "c": 9.792, "beta": 94.85}, "sites": [["Mg", "2a", 0, 0, 0], ["Zr", "4i", 0.4671, 0, 0.7282], ["Nb", "2c", 0, 0, 0.5]], "relaxed_in": "r²SCAN", "starting_structure": "a calculated one from the Alexandria database"}, "ground_state": {"method": "r²SCAN", "program": "dft", "energy_above_hull_meV_per_atom": 77, "magnetic_order": "none"}, "notes_on_the_results": {"notes": ["The free electrons' plasma energy is 4.33 eV (5.0 nearly perpendicular to the bc plane, 4.2 along b and 3.7 at 6° from c). The plasmon is given for light polarised in the direction in which the crystal conducts best. With the transitions between bands, the lowest plasmon lies at 16.76 eV, where that polarisation's ε₁ rises through zero and ε₂, with the free electrons' part, is 0.50.", "For light polarised in the direction in which the crystal conducts best, the ε₂ of the transitions between bands is already over 1 at 0.3 eV, the lowest energy that is looked at, so no onset is given. A clear window, in which it stays under 1 just above the plasmon, is looked for only where the plasmon lies under 5 eV.", "At 633 nm, depending on the polarisation, the reflectance runs from 59 to 69%, a contrast of 10 points.", "The absorption of a small sphere of it in water has no strong, clear peak between 0.5 and 5 eV, but rises to 53 μm² per μm³ by 5 eV. The sphere's plasmon needs ε₁ near −3.5 and a small ε₂.", "From 1.39 eV to 1.54 eV, ε₁ is negative for one polarisation and positive for another, and that is the widest of several such stretches. But to count as hyperbolic it has to be larger in size than ε₂ in both, and no such range is 0.05 eV wide. Within that stretch it comes nearest at 1.48 eV, where ε is −19 + 29i at 24° from a and 1.2 + 32i at 19° from c."]}, "run_times": {"this_property": ["r²SCAN single point with independent-particle optics (4 atoms, 784 k-points, 196-point k-mesh for the optics, 66 bands, k·p interpolation between the k-points): 56 s on 4 vCPUs (Intel Xeon)."]}}